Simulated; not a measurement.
{"formula": "Cu6NiGeS8", "space_group": "F-43m", "property": "plasma frequency and Fermi velocity", "method": {"name": "r²SCAN", "program": "The DFT code and BoltzTraP2 26.3.1", "known_error": "In our tests on 28 metals, its plasma frequencies missed the measured ones by 13% in the median and were mostly too high, most of all in the magnets Fe and FeSn, at 1.7 and 2.6 times the measured."}, "notes": ["BoltzTraP2 interpolated the bands from 195 irreducible k-points. The sums over the Fermi surface are at 300 K, without spin–orbit coupling. The plasma frequency is Drude's, unscreened. All electrons are taken to have one mean free path λ, which isn't calculated. Correlations that make electrons heavier are left out.", "These are the figures of the magnetic order that is given, and can change much with that order.", "The remaining notes are on the crystal's structure and ground state.", "Without a U, r²SCAN can turn an insulating sulfide or selenide with moments into a metal, as r²SCAN did GaV₄S₈ in our tests, though most such metals had no gap in HSE06 either.", "r²SCAN can give a metal moments that are too large, or that the real one lacks, and can choose the wrong order."], "caution": "The crystal's structure or ground state is in some doubt; see the notes after the results.", "structure": {"cell": {"a": 10.378}, "sites": [["Cu", "24f", 0.2424, 0, 0], ["Ni", "4c", 0.25, 0.25, 0.25], ["Ge", "4d", 0.75, 0.75, 0.75], ["S", "16e", 0.1289, 0.1289, 0.1289], ["S", "16e", 0.6249, 0.6249, 0.6249]], "relaxed_in": "r²SCAN", "starting_structure": "a calculated one, made by putting other elements into a structure from the Materials Project or the Crystallography Open Database and relaxing it with the learned potential PET-OMat"}, "values": {"plasma_frequency_eV": 2.63, "rms_fermi_velocity_1e5_m_per_s": 2.58, "resistivity_times_mean_free_path_1e-16_ohm_m2": 20.1, "spin_polarisation_of_current_percent": 25}, "ground_state": {"method": "r²SCAN", "program": "dft", "energy_above_hull_meV_per_atom": 12, "magnetic_order": "ferromagnetic", "kind_of_order_is_decided_in_this_method": false}, "notes_on_the_results": {"notes": ["The mean plasma frequency is 2.08 eV for the majority spin and 1.61 eV for the minority spin, which add in squares. In these sums the two spins have 0.32 and 0.37 states per eV and atom, with root-mean-square velocities of 2.99 and 2.15 × 10⁵ m/s. With one relaxation time, the current's spin polarisation is 25%, in favour of the majority spin.", "The remaining notes are on the crystal's structure and ground state.", "The magnetic order is undecided, since the lowest states are too close to rank with confidence."]}, "run_times": {"this_property": ["r²SCAN single point with band energies, 7 runs (16 atoms, 1,024 k-points, spin-polarised): from 34 s (bands at 20 k-points) to 2.2 min (bands at 320 k-points) on 16 vCPUs (AMD EPYC), summing to 9.4 min.", "BoltzTraP2, band interpolation and Boltzmann transport, 4 runs (16 atoms): from 6 s (18 bands, 20 irreducible k-points) to 6 s (19 bands, 195 irreducible k-points) on 4 vCPUs (Intel Xeon), summing to 24 s.", "Together these used 2.5 vCPU-hours."]}}